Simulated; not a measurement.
{"step": "CH2NH* → CHNH* + H*", "face": "RhAl(110)", "about": "Part of a network of reactions for the thermal atomic layer deposition of RhAl on itself. The slab was cut from the crystal at rev-vdW-DF2's lattice (a = 2.990 Å), and is 6.4 Å thick, with its lowest 50% of atoms held and Al and Rh outermost. In rev-vdW-DF2 it had the lowest surface energy of 8 endings of 5 low-index faces that aren't polar, each in its smallest cell, at chemical potentials midway between those of the film's equilibria with its two neighbouring solids. In rev-vdW-DF2's tests of this slab with Cl, CO and an adatom, a finer k-mesh than the energies' moved an energy of adsorption by up to 0.04 eV (2.3%), a wider cell (where the site was the same) by 0.009 eV (0.5%), and more held layers by 0.06 eV (3.7%), where the percentages are of those energies' mean size.", "method": "Plane-wave PAW DFT in our DFT code. rev-vdW-DF2 made the structures and vibrations, from starts that learned potentials proposed, and r²SCAN+rVV10, optB88-vdW and RPBE are single points on those structures. optB88-vdW is close kin to rev-vdW-DF2, so their agreement shows little, and RPBE has no dispersion, so it binds large fragments too weakly. A star marks what is adsorbed. Each fragment is alone in its cell on a clean face, where a film that grows is crowded and rough. Energies are electronic, with no zero-point energy unless they say so. The slab is Al32Rh32, with its lowest 32 atoms held, in a cell of 1.01 nm² by 22.5 Å, with a dipole correction. Its k-mesh is 2×2 shifted for structures and 3×3 for energies, which are extrapolated from a Gaussian smearing of 0.2 eV. Each energy had a search for lower electronic states. rev-vdW-DF2's also tested for a magnet, and the other methods have spin only where it found one. Wavenumbers are with the slab held still, so by the reduced mass the stretch of a bond to one of its atoms is too low, by up to about half where that atom is much the lighter. Reactants and products are each at their lowest found, and apart, from runs that aren't among those timed here. Free molecules and solids were relaxed in rev-vdW-DF2 too, in cells and meshes of their own, and each method has one cutoff for them and the slab. Atoms count as bonded within 1.22 times the sum of their covalent radii plus 0.1 Å, and hollows of different stacking aren't told apart.", "search": "The learned potential PET-MAD began 18 scans and 40 guesses with the bonds half made, and refined the lowest, which it also tried at 24 other places. Another learned potential climbed from 32 copies of the lowest tops. DFT tried 2 of the lowest paths, and a lower one may exist. Moves between sites and conformers are taken to be faster than the step. One calculator jumped between all these structures, which is the likely cause of any warning on its trajectory's energy.", "known_errors": ["Against 15 barriers of small molecules on Ru, Rh, Ir and NiAl, derived from measurements (three are those of functionals that match molecular beams, one of them RPBE), the mean absolute error was 0.41 eV (46% of the mean size) in rev-vdW-DF2, 0.50 (55%) in r²SCAN+rVV10, 0.35 (39%) in optB88-vdW and 0.16 (18%) in RPBE. On average rev-vdW-DF2 put the 7 from the gas 0.56 eV (77%) too low, the 5 splittings on the surface 0.29 eV (31%) too low and the 3 recombinations 0.28 eV (22%) too high. In rev-vdW-DF2, 29 differences between them of over 0.2 eV (0.87 on average) were 58% off, and 86% had the right sign. So rev-vdW-DF2 missed our pass mark (0.2 eV and 25%, with differences under 50% off and 85% right in sign). RPBE met it. Trends between faces are barely tested. No measured case had a halogen, a precursor or a large ligand, or was on Mo or a silicide.", "A random 162 steps were searched again on PET-MAD alone, about three times as hard and from another seed. In rev-vdW-DF2 its top was over 0.1 eV lower (about 14% of a typical barrier) in 24, and that much higher in 11. Only 10 of the lower ones were converged saddles that lead to the products, and those were at most 0.5 eV lower.", "As a test of the program alone, VASP made r²SCAN+rVV10 single points on the same structures for 1099 steps of smaller fragments without spin. Its barriers differed from our DFT code's by a mean 0.004 eV (0.6% of their mean size), and by at most 0.03."], "outcome": "The top is a saddle that was converged on DFT's forces, with a negative curvature along its mode. DFT relaxations from its two sides gave the structures before and after it. Those could stop at 0.05 eV/Å, so either may be a shelf and no true minimum.", "top_above_the_reactants_eV": {"rev-vdW-DF2": 0.31, "r²SCAN+rVV10": 0.22, "optB88-vdW": 0.42, "RPBE": 0.35, "range": "0.20 eV, 62% of their mean size (0.20 eV without RPBE)"}, "top_above_the_free_molecule_eV": {"rev-vdW-DF2": -1.07, "r²SCAN+rVV10": -1.31, "optB88-vdW": -0.91, "RPBE": -0.19, "range": "1.12 eV, 129% of their mean size (0.40 eV without RPBE)", "signs": "agree"}, "reaction_energy_eV": {"rev-vdW-DF2": -0.26, "r²SCAN+rVV10": -0.38, "optB88-vdW": -0.16, "RPBE": -0.22, "range": "0.22 eV, 86% of their mean size (0.22 eV without RPBE)", "signs": "agree"}, "rates": {"about": "By transition-state theory, at kT/h over the highest in free energy of the top and the two sides, with no tunnelling, diffusion or count of equivalent paths. Where two fragments meet, a constant is per site, and is to be multiplied by both coverages. The adsorbate's atoms vibrate harmonically on a rigid slab, with imaginary modes and those under 50 cm⁻¹ raised to that, which understates the entropy of what is loosely bound.", "°C": [200, 300, 400], "forward": {"rev-vdW-DF2_zero_point_change_to_the_top_eV": -0.13, "rev-vdW-DF2_prefactor_over_the_top_at_300_°C_per_s": "7.4e+12", "log10_rate_constant_per_s": {"rev-vdW-DF2": [11.0, 11.3, 11.6], "r²SCAN+rVV10": [11.9, 12.1, 12.3], "optB88-vdW": [9.7, 10.3, 10.7], "RPBE": [10.5, 10.9, 11.3], "range": [2.2, 1.8, 1.6], "range_without_RPBE": [2.2, 1.8, 1.6]}}, "backward": {"rev-vdW-DF2_zero_point_change_to_the_top_eV": 0.02, "rev-vdW-DF2_prefactor_over_the_top_at_300_°C_per_s": "6.6e+12", "log10_rate_constant_per_s": {"rev-vdW-DF2": [6.6, 7.7, 8.5], "r²SCAN+rVV10": [6.3, 7.4, 8.3], "optB88-vdW": [6.4, 7.5, 8.3], "RPBE": [6.5, 7.6, 8.4], "range": [0.3, 0.3, 0.2], "range_without_RPBE": [0.3, 0.3, 0.2]}}, "from_the_gas": {"about": "Of an ideal gas that is trapped at every collision, and then either leaves or takes this step, on 15 sites a nm².", "collisions_per_site_and_s_at_10_Pa": [15000.0, 14000.0, 13000.0], "log10_chance_per_collision": {"rev-vdW-DF2": [0.0, 0.0, 0.0], "r²SCAN+rVV10": [0.0, 0.0, 0.0], "optB88-vdW": [0.0, 0.0, 0.0], "RPBE": [-2.3, -2.6, -2.9], "range": [2.3, 2.6, 2.9], "range_without_RPBE": [0.0, 0.0, 0.0]}}}, "in_rev-vdW-DF2": {"apart": {"CH2NH*": "C to 1 Rh; N to 1 Al and 1 Rh", "CHNH*": "C to 2 Rh; N to 1 Al and 1 Rh", "H*": "H to 1 Al and 2 Rh"}, "along_the_path": {"before": {"eV_against_the_top_on_the_structures_mesh": -0.37, "parting_C1–H2_Å": 1.1, "bonded": "C to 1 Rh; N to 1 Al and 1 Rh"}, "top": {"eV_against_the_top_on_the_structures_mesh": 0.0, "parting_C1–H2_Å": 1.56, "bonded": "C to 2 Rh; H to 1 Rh; N to 1 Al and 1 Rh"}, "after": {"eV_against_the_top_on_the_structures_mesh": -0.43, "parting_C1–H2_Å": 2.88, "bonded": "C to 2 Rh; H to 2 Rh; N to 1 Al and 1 Rh"}}, "at_the_top": {"bonds_to_the_slab_Å": {"C1–Rh(s)": [2.08, 2.22], "H2–Rh(s)": [1.64], "N4–Al(s)": [1.95], "N4–Rh(s)": [2.24]}, "own_bonds_Å": {"C1–H3": 1.1, "C1–N4": 1.37, "N4–H5": 1.03}, "bader_charge_e": -0.69, "bader_charges_e": {"C1": 0.2, "H2": -0.02, "H3": 0.06, "N4": -1.31, "H5": 0.38}, "work_function_eV": {"clean": 5.05, "with_it": 4.36}, "d_band_centre_of_the_bonded_atoms_when_clean_eV": -1.61, "largest_move_of_a_slab_atom_Å": 0.21, "wavenumbers_cm-1": "734i 234 267 330 421 547 572 736 922 1113 1211 1300 1819 2995 3352", "structure_Å": "C1 0.00 0.00 1.54; H2 1.10 1.10 1.57; H3 -0.62 0.29 2.40; N4 0.58 -1.24 1.59; H5 0.35 -1.85 2.39; Rh(s) 0.72 1.16 -0.02; Rh(s) -0.92 -1.21 -0.08; Al(s) 1.81 -1.49 0.09"}}, "notes": ["No barrier was sought between the gas and its adsorbed state."], "run_times": ["a search for a fragment's poses with the learned potential PET-MAD (69 atoms): 82 s on 16 vCPUs (AMD EPYC).", "a search for a step's saddles with the learned potential PET-MAD (69 atoms): 542 s on 16 vCPUs (AMD EPYC).", "rev-vdW-DF2 search for a saddle and its ends in our DFT code, with the learned potential PET-MAD choosing the steps (69 atoms): 279 s on 16 vCPUs (AMD EPYC).", "rev-vdW-DF2 relaxation of a slab in our DFT code (64 atoms): 21 s on 16 vCPUs (AMD EPYC).", "rev-vdW-DF2 single point on a slab in our DFT code, with a search for lower electronic states, 3 runs (64 to 69 atoms): 12 to 233 s each on 16 vCPUs (AMD EPYC, Intel Xeon).", "r²SCAN+rVV10 single point on a slab in our DFT code, with a search for lower electronic states, 2 runs (64 to 69 atoms): 55 to 266 s each on 16 vCPUs (AMD EPYC, Intel Xeon).", "optB88-vdW single point on a slab in our DFT code, with a search for lower electronic states, 2 runs (64 to 69 atoms): 19 to 114 s each on 16 vCPUs (AMD EPYC, Intel Xeon).", "RPBE single point on a slab in our DFT code, with a search for lower electronic states, 2 runs (64 to 69 atoms): 16 to 141 s each on 16 vCPUs (AMD EPYC, Intel Xeon).", "searches for saddles and their ends with a learned potential, and not DFT (69 atoms): 5 s on one shared H100.", "rev-vdW-DF2 force constants of an adsorbate by finite differences in our DFT code (69 atoms): 428 s on 16 vCPUs (Intel Xeon)."]}